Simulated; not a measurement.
{"formula": "TiCoCuSn", "space_group": "F-43m", "property": "effective masses", "method": {"name": "r²SCAN without spin–orbit coupling or phonons, as the bare bands' conductivity masses, averaged over each edge's carriers at 300 K", "program": "The DFT code and BoltzTraP2 26.3.1", "known_error": "We have no test on magnets, whose masses depend strongly on the functional."}, "notes": ["The distance to the next band is the least at one k-point, among the states within 0.1 eV of the edge.", "The masses are averaged over magnetic domains.", "Spin–orbit coupling on its heavy atoms can change the masses markedly.", "The moments are held in their order, which a real crystal may have lost at 300 K. Another order, even of nearly the same energy, can halve or double a heavy mass.", "The remaining notes are on the crystal's structure and ground state.", "r²SCAN puts the magnetic metals Cr, Fe and Co too low in energy beside many of their compounds, so one that has been made can seem unstable, most of all where that element is among its competing phases.", "r²SCAN can choose the wrong magnetic order, or give one to a crystal that really has none."], "caution": "Some of these results are doubtful; see the notes after them.", "values": {"electron_mass_mₑ": 0.6, "electron_density_of_states_mass_mₑ": 1.5, "effective_density_of_conduction_states_at_300_K_per_cm3": 4.7e+19, "distance_to_the_next_conduction_band_of_its_spin_eV": 0.58, "hole_mass_mₑ": 1.9, "hole_density_of_states_mass_mₑ": 4.3, "effective_density_of_valence_states_at_300_K_per_cm3": 2.2e+20, "distance_to_the_next_valence_band_of_its_spin_eV": 0.43}, "structure": {"cell": {"a": 6.112}, "sites": [["Ti", "4a", 0, 0, 0], ["Co", "4c", 0.25, 0.25, 0.25], ["Cu", "4d", 0.75, 0.75, 0.75], ["Sn", "4b", 0.5, 0.5, 0.5]], "relaxed_in": "r²SCAN", "starting_structure": "a calculated one from the Open Quantum Materials Database"}, "ground_state": {"method": "r²SCAN", "program": "dft", "energy_above_hull_meV_per_atom": 85, "magnetic_order": "antiferromagnetic"}, "notes_on_the_results": {"notes": ["HSE06 leaves no gap, so the real crystal may be a semimetal without these band edges.", "The magnetic cell is twice as large as the crystal's primitive cell. That folds the bands, so the next band can be the same one, brought from another wavevector.", "The remaining notes are on the crystal's structure and ground state.", "In its magnetic order, a distortion strains the crystal by up to 0.3% and shifts atoms by up to 0.01 Å, which is averaged out in the structure that is given.", "Calculated moments can open a gap as narrow as this crystal's in one that is really a metal, as r²SCAN's do in TaSe₂, though a real gap may also be wider."]}, "run_times": {"this_property": ["r²SCAN single point with band energies, 6 runs (8 atoms, 2,048 k-points, spin-polarised): from 34 s to 60 s (both of those: bands at 320 k-points) on 16 vCPUs (AMD EPYC), summing to 4.5 min.", "BoltzTraP2, band interpolation and Boltzmann transport (8 atoms, 6 bands, 663 irreducible k-points): 45 s on 4 vCPUs (AMD EPYC).", "Together these used 75 vCPU-minutes."]}}